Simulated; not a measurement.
{"formula": "Ta2Pd3Se8", "space_group": "Pbam", "property": "point defect", "of": {"defect": "W on Ta's site"}, "method": {"name": "r²SCAN supercell at one k-point, searched from several starting structures in PBEsol, corrected for its size, and set against HSE06's band edges", "program": "VASP 6.6.1, with our DFT code for the band edges and the permittivity, and pydefect 0.10.1 for the correction"}, "notes": ["Charges from +1 to −1 were calculated, in a supercell of 78 atoms whose images lie 10.7 Å apart. There, at one mean-value k-point, away from Γ, VASP relaxed ten defect structures with PBEsol, and then, with r²SCAN, the best at each charge that the defect held. A relaxation stops, often at its first step in the second functional, once it is predicted to gain under 4 meV more in the first or 8 meV in the second, and that gain is counted. One that runs out of steps may have up to 50 meV left. The size correction (after Kumagai and Oba) uses a static permittivity of 11.5 to 17.7 by axis.", "Only the nearest neighbours are listed, so longer bonds may be left out."], "caution": "Some of these results are doubtful; see the notes after them.", "structure": {"cell": {"a": 11.053, "b": 15.456, "c": 3.583}, "sites": [["Pd", "2a", 0, 0, 0], ["Pd", "4g", 0.1406, 0.2782, 0], ["Ta", "4h", 0.2007, 0.8769, 0.5], ["Se", "4g", 0.0322, 0.8434, 0], ["Se", "4g", 0.2223, 0.9996, 0], ["Se", "4h", 0.0679, 0.3759, 0.5], ["Se", "4h", 0.2334, 0.7134, 0.5]], "relaxed_in": "r²SCAN", "starting_structure": "a calculated one from the Materials Project"}, "values": {"host_band_gap_eV": 1.24, "stable_charges": [1, 0], "transition_levels": [{"charges": "+1/0", "above_valence_band_eV": 0.99, "below_conduction_band_eV": 0.25}], "formation_energy_with_fermi_level_at_valence_band_top_eV": {"+1": -0.23, "0": 0.76}, "formation_energy_with_fermi_level_in_mid_gap_eV": 0.39, "growth_for_these_energies": {"favours_the_defect": "most", "chemical_potentials_from_elements_at_0_K_eV": {"W": -1.44, "Ta": -2.98}, "in_equilibrium_with": ["solid PdSe from the Materials Project", "solid PdSe₂ from the Materials Project", "solid WSe₂ from the Materials Project"]}, "unpaired_electrons": {"+1": 0, "0": 1}, "capture_of_a_carrier": {"charge_before": 0, "captures": "hole", "zero_phonon_line_eV": 0.99, "relaxation_energy_eV": 0.04, "mean_phonon_energy_meV": null, "huang_rhys_factor": null, "classical_barrier_to_nonradiative_capture_eV": null, "emission_peak_if_radiative_eV": 0.94, "emission_width_at_300_K_eV": 0.11}}, "ground_state": {"method": "r²SCAN", "program": "our DFT code", "energy_above_hull_meV_per_atom": 0, "magnetic_order": "none"}, "notes_on_the_results": {"notes": ["Aligned by the mean electrostatic potential, HSE06's valence-band top lies 0.27 eV below r²SCAN's, and its conduction-band bottom 0.18 eV above r²SCAN's, whose gap is 0.79 eV with the supercell's settings. These values leave out spin–orbit coupling, which narrows the ground state's gap by 0.02 eV. Unless it is said below, a deep level stays put while those edges move, so its depth changes by that edge's shift.", "At a charge of +1, it has 6 Se at 2.50 to 2.59 Å and 2 Pd at 2.92 Å, where Ta had 6 Se at 2.55 to 2.64 Å and 2 Pd at 2.93 Å. At a charge of 0, with one unpaired electron and 56% of the atoms' spin on one W, it has 6 Se at 2.52 to 2.58 Å and 2 Pd at 2.95 Å, where Ta had 6 Se at 2.55 to 2.64 Å and 2 Pd at 2.93 Å.", "At a charge of 0 the defect can capture a hole from the valence-band top, which frees 0.99 eV. The atoms then move, by 0.9 amu^½ Å in mass-weighted distance, and give 0.04 eV to phonons, so the emission peaks at 0.94 eV. They relax too little within the cell for the phonons' energy to be told from noise, but by a classical estimate the band is 0.11 eV wide at half its height at 300 K. As it came, that energy is 22 meV, for a Huang–Rhys factor of 2.0, which is only for information. The two states' parabolas cross 5.0 eV up, which is the classical barrier to capture without light. Any error in HSE06's gap passes into these energies. With so little relaxation the barrier can't be told from noise either. In our tests in GaN, this method's emission peaks were 0.15 to 0.9 eV too low.", "Where W has a partly filled d or f shell, its levels are less sure, since r²SCAN misplaces such a shell. This method has missed carriers that trap themselves on low-spin Co in its oxides, so it may miss one on Pd here, and a level near a band edge may in truth be deeper. At a charge of −1 the extra electrons spread widely from each of the search's usual starting structures that settled in PBEsol, whose conduction band lies too low. So four distorted starting structures were relaxed again at a k-point where that band lies 0.41 eV higher. None gave a settled structure with those electrons localised in the gap. A DX centre isn't ruled out.", "With the Fermi level less than 0.23 eV above the valence-band top its energy is below zero, so it would form until it had pushed the Fermi level back.", "The remaining notes are on the crystal's structure and ground state.", "At its size, the gap in r²SCAN is typically 20 to 40% too narrow, by our tests, and can be under half the real one."], "on_the_method": {"known_error": "Twenty donors' levels were 0.15 eV from measured ones on average, but the seven deeper than 0.1 eV were 0.4 off and the worst 1.4; formation energies were 0.5 eV off for Schottky and Frenkel pairs, nearly all in halides, and a like calculation of neutral oxygen vacancies was 0.8 eV off."}}, "run_times": {"this_property": ["Our DFT code, r²SCAN single point (26 atoms, 20 k-points): 28 s on 4 vCPUs (AMD EPYC).", "Our DFT code, HSE06 single point with band energies (26 atoms, 24 k-points, bands at 5 k-points): 6.0 min on 32 vCPUs (AMD EPYC).", "Our DFT code, HSE06 single point (26 atoms, 24 k-points): 4.1 min on 32 vCPUs (AMD EPYC).", "Our DFT code, r²SCAN single point with band energies (26 atoms, 32 k-points, bands at 4 k-points): 44 s on 4 vCPUs (AMD EPYC).", "Our DFT code, r²SCAN DFPT Γ-point phonons, permittivity and Born charges with their ground state (26 atoms, 40 k-points, 144-point k-mesh for the density and further k-points of its own for the field's response): 18 s on one H100 GPU.", "pydefect, finite-size charge corrections, 11 runs: 2 to 3 s each on 4 vCPUs, summing to 23 s.", "Its runs, timed or not, include those on the perfect crystal, and any on an element, but not those behind its hull of competing phases."]}}